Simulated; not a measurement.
{"series": "The residual resistivity of Al3Ir (space group P6_3/mmc) as it loses its order", "what_changes": "the long-range chemical order, and lastly the lattice", "about": "These values are gathered from the members' own records, and the series may have further members that aren't given here. A pair of members is compared in the methods that have both. The methods disagree on it if two put it in opposite orders, each by more than any stated margin, and it's otherwise too close to tell if one is within that margin. Signs are counted likewise. A percentage is null where the mean size is within the margin. Agreement between methods doesn't show that they're right.", "quantities": [{"quantity": "the residual resistivity, in µΩ·cm", "methods_and_checks": [{"for": ["an order of 0.75", "an order of 0.00"], "about": "The Kubo–Greenwood formula on plane-wave DFT in VASP, with our own extrapolation from an added scattering rate η to none, in three random supercells of about 200 sites, with their atoms at rest after relaxations by a learned potential and then PBEsol. The cells' scatter leaves a value unsure by several per cent or more, in all the methods alike, so close members' order is unsure. We didn't calculate whether a crystal would hold so much disorder. We compared about 680 of our results with about 3 defects for each 100 sites, in PBEsol, with the dilute limit by another method and program, which they needn't match exactly. In hosts with ample carriers, about 530 defects with no spin gave a median of 0.99 times that limit, with four fifths between 0.78 and 1.22 times, and all between 0.3 and 2.5. Another 70 weak scatterers, whose limit is under 5 µΩ·cm, gave 0.8 to 2.3 times, and 34 that were run with spin 0.2 to 1.9. In semimetals and other hosts with few carriers, 46 gave 0.1 to 3.3 times. That leaves out the cases that we call unresolved and ten whose guests lay in another place, and no larger amount was compared. The functionals share these errors, so their spread is no bound on them. This method narrowly passed its lab check on crystals. r²SCAN (or PBEsol, for three with moments) was off by a factor of 1.32 on average, where our limit for passing is 1.35, against the measured residual resistivities of 21 crystals with 2 to 26% of vacancies or solutes. It gave 0.6 to 1.3 times the measured value, but 3.5 times for one nitride whose perfect crystal is unstable. It put in the right order all ten pairs that differ only in amount, and whose measured values differ by over 20%. None had interstitials or exchanged atoms, and none was of NiAl, TiN, Ru, Mo, Rh or Ir."}, {"for": ["amorphous"], "about": "The Kubo–Greenwood formula on plane-wave DFT in VASP, with our own extrapolation from an added scattering rate η to none, in three glasses of about 140 atoms that a learned potential quenched, with their atoms at rest after relaxations by a learned potential and then PBEsol. The cells' scatter leaves a value unsure by several per cent or more, in all the methods alike, so close members' order is unsure. We haven't tested the size of the glass's cell, or the speed of its quench. This method missed its lab check on glasses. r²SCAN (or PBEsol, for one with moments) was off by a factor of 1.5 on average, where our limit for passing is 1.35, against the measured resistivities of 14 amorphous alloys of transition metals with Si, Al or N. It was too low for 12 of them, and sevenfold too low for the richest in Si. It also put two of Ti with Si in the wrong order, among three pairs that differ only in composition. All were of two elements, only one had N, and none had Cu, Ru, Rh, Ir, B, C, O or two transition metals."}], "members": [{"member": "an order of 0.75", "note": "Even with no defects, the shaken crystal's atoms ended 0.17 Å (rms) from the sites that another functional gave, so the host is unstable, or its structure depends on the functional. Its own distortion is in these values and in the perfect crystal's. In the relaxation up to 14% of a cell's atoms on sites moved by over 0.6 Å, so the lattice has partly rebuilt itself, and the name says only how it began.", "r²SCAN": 226.0, "PBEsol": 208.0, "LDA": 205.0}, {"member": "an order of 0.00", "note": "Even with no defects, the shaken crystal's atoms ended 0.17 Å (rms) from the sites that another functional gave, so the host is unstable, or its structure depends on the functional. Its own distortion is in these values and in the perfect crystal's. In the relaxation up to 66% of a cell's atoms on sites moved by over 0.6 Å, so the lattice has partly rebuilt itself, and the name says only how it began. A cell changed its shape by 4%, which a film's surroundings might not allow. A relaxation stopped early, with forces of up to 0.59 eV/Å and pressures of up to 0.8 GPa.", "r²SCAN": 206.0, "PBEsol": 195.0, "LDA": 194.0}, {"member": "amorphous", "r²SCAN": 225.0, "PBEsol": 212.0, "LDA": 210.0}], "agreement": {"margin": 2.0, "all methods": {"on_each_member's_sign": {"agree": 3, "disagree": 0}, "on_each_pair's_order": {"agree": 2, "disagree": 0, "too_close_to_tell": 1}}, "PBEsol against r²SCAN": {"on_each_member's_sign": {"agree": 3, "disagree": 0}, "on_each_pair's_order": {"agree": 2, "disagree": 0, "too_close_to_tell": 1}, "mean_difference": -14.0, "mean_absolute_difference_as_percent_of_the_mean_size": 6.4, "mean_absolute_difference_in_changes_between_members_as_percent_of_their_mean_size": 35.0}, "LDA against r²SCAN": {"on_each_member's_sign": {"agree": 3, "disagree": 0}, "on_each_pair's_order": {"agree": 2, "disagree": 0, "too_close_to_tell": 1}, "mean_difference": -16.0, "mean_absolute_difference_as_percent_of_the_mean_size": 7.3, "mean_absolute_difference_in_changes_between_members_as_percent_of_their_mean_size": 45.0}}}]}